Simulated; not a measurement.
{"formula": "Sc2MnIr5B2", "space_group": "P4/mbm", "property": "Mössbauer parameters", "of": {"nucleus": "193Ir"}, "method": {"name": "r²SCAN", "program": "dft", "known_error": "These runs use the DFT code's usual PAW data, as the ground state did."}, "notes": ["The hyperfine field rests on the calculated magnetic order, leaves out its orbital and dipolar parts, which can be as large, and isn't given as a value. It has hardly been tested at this nucleus, and may be several times off.", "Spin–orbit coupling is left out, which can move the gradients at and beside Ir. In our tests it moved some heavy elements' by next to nothing, and Bi's in Bi₂Se₃ by over half.", "The gradients are those of the magnetic state, whose order, uneven filling of the orbitals or slight distortion can give a site a gradient or an asymmetry that the structure's symmetry forbids.", "The line was fitted to shifts from −2.26 to +0.26 mm/s, so one outside that range may be further off.", "The remaining notes are on the crystal's structure and ground state.", "r²SCAN can give a metal moments that are too large, or that the real one lacks, and can choose the wrong order."], "structure": {"cell": {"a": 9.395, "c": 3.038}, "sites": [["Sc", "4g", 0.1765, 0.6765, 0], ["Mn", "2a", 0, 0, 0], ["Ir", "2c", 0, 0.5, 0.5], ["Ir", "8j", 0.0702, 0.2179, 0.5], ["B", "4g", 0.3754, 0.8754, 0]], "relaxed_in": "r²SCAN", "starting_structure": "a calculated one from the Materials Project"}, "values": {"sites": {"Ir1": {"isomer_shift_mm_per_s": 0.28, "quadrupole_splitting_mm_per_s": 2.92, "Vzz_1e21_V_per_m2": 17.3, "asymmetry": 0.77, "Vzz_axis": "along c", "contact_hyperfine_field_T": null}, "Ir2": {"isomer_shift_mm_per_s": 0.11, "quadrupole_splitting_mm_per_s": -1.12, "Vzz_1e21_V_per_m2": -6.66, "asymmetry": 0.75, "Vzz_axis": "at right angles to c", "contact_hyperfine_field_T": null}}, "mean_isomer_shift_mm_per_s": 0.14}, "ground_state": {"method": "r²SCAN", "program": "dft", "energy_above_hull_meV_per_atom": 0, "magnetic_order": "antiferromagnetic"}, "notes_on_the_results": {"notes": ["The parameters are for atoms at rest. Velocities are for the γ ray of 73 keV. The splitting has the sign of eQVzz, for the ground level's tabulated quadrupole moment Q of +751 mb (Stone, IAEA, INDC(NDS)-0833, 2021). A site's number counts its element's sites in the structure's order.", "At Ir1 the calculation gives a contact hyperfine field of zero.", "At Ir2 the calculation gives a contact hyperfine field of size 32.7 T.", "By Löwdin's projections in the DFT code, Ir1's d orbitals hold 7.89 electrons, and dxy + dx²−y² − (dxz + dyz)/2 − dz² is +0.07, with z along the axis of Vzz; Ir2's d orbitals hold 7.98 electrons, and dxy + dx²−y² − (dxz + dyz)/2 − dz² is +0.09, with z along the axis of Vzz. These counts move charge from anions to cations, so they compare only between sites with like neighbours, and to about 0.03 electron. A positive imbalance makes Vzz more positive, but uneven p orbitals, which aren't counted, often outweigh it.", "The isomer shift is against Ir metal, from the density at the nucleus by a straight line that is fitted to the measured shifts of 7 sites. So few sites make the known error itself unsure, and five of them are complex ions, which we calculated in salts of our own choice."]}, "run_times": {"this_property": ["r²SCAN single point with electric field gradients (20 atoms, 700 k-points, spin-polarised): 3.5 min on 16 vCPUs (Intel Xeon).", "r²SCAN single point with electric field gradients on a coarser k-mesh as a check (20 atoms, 324 k-points, spin-polarised): 3.9 min on 4 vCPUs (Intel Xeon).", "r²SCAN single point (20 atoms, 324 k-points, spin-polarised): 66 s on 16 vCPUs (Intel Xeon).", "Together these used 88 vCPU-minutes."]}}